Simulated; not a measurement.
{"formula": "CsCu2Cl3", "space_group": "Cmcm", "property": "effective masses", "method": {"name": "r²SCAN+rVV10 without spin–orbit coupling or phonons, as the bare bands' conductivity masses, averaged over each edge's carriers at 300 K", "program": "The DFT code and BoltzTraP2 26.3.1", "known_error": "We have no test on bands as narrow as its holes', whose masses depend strongly on the functional, and whose real carriers often hop as small polarons, while in our tests the electrons' masses of 12 semiconductors were 8% off HSE06's."}, "notes": ["A carrier's mass is the harmonic mean over directions.", "The distance to the next band is the least at one k-point, among the states within 0.1 eV of the edge.", "A density-of-states mass gives the effective density of states at 300 K, and can lie under the conductivity mass where a band isn't parabolic.", "The remaining notes are on the crystal's structure and ground state.", "A real form can lie above another if it is made at high pressure or temperature. DFT can also misrank two forms, as r²SCAN puts rutile above anatase, and hcp Co above bcc.", "r²SCAN binds monovalent Cu in halides too weakly against divalent Cu and the metal, by 0.3 to 0.5 eV for each Cu atom in our tests against measurement. So it makes the real CuCl, CuBr and CuI unstable, and halides with less Cu too stable.", "r²SCAN+rVV10 puts Cu's and Ag's filled d levels too high, so such a compound's gap is typically 1 to 2 eV too narrow, and can close."], "caution": "The crystal's structure or ground state is in some doubt; see the notes after the results.", "structure": {"cell": {"a": 9.677, "b": 11.539, "c": 5.308}, "sites": [["Cs", "4c", 0, 0.1798, 0.25], ["Cu", "8e", 0.3352, 0, 0], ["Cl", "4c", 0, 0.6112, 0.25], ["Cl", "8g", 0.2177, 0.8745, 0.25]], "relaxed_in": "r²SCAN+rVV10", "starting_structure": "a measured one from the Crystallography Open Database"}, "values": {"electron_mass_mₑ": 0.42, "electron_density_of_states_mass_mₑ": 0.41, "effective_density_of_conduction_states_at_300_K_per_cm3": 6.6e+18, "conduction_bottom_at": "Γ", "distance_to_the_next_conduction_band_eV": 1.39, "hole_mass_mₑ": 15, "hole_masses_by_direction_mₑ": {"along c": 7.2, "along a": 25, "along b": 44}, "hole_density_of_states_mass_mₑ": 8.9, "effective_density_of_valence_states_at_300_K_per_cm3": 6.6e+20, "valence_top_at": "Γ", "distance_to_the_next_valence_band_eV": 0.03}, "ground_state": {"method": "r²SCAN+rVV10", "program": "dft", "energy_above_hull_meV_per_atom": 32, "magnetic_order": "none"}, "notes_on_the_results": {"notes": ["The remaining notes are on the crystal's structure and ground state.", "Its volume ends 6% smaller than in the measured structure from which it began, which is beyond the usual error.", "The crystal lies 32 meV per atom above another structure of this formula, one built by analogy with a form of CsCu₂BrCl₂, in space group P-1."]}, "run_times": {"this_property": ["r²SCAN+rVV10 single point with band energies, 5 runs (12 atoms, 32 k-points): from 8 s (bands at 42 k-points) to 27 s (bands at 320 k-points) on 16 vCPUs (AMD EPYC), summing to 63 s.", "BoltzTraP2, band interpolation and Boltzmann transport (12 atoms, 9 bands, 202 irreducible k-points): 5 s on 4 vCPUs (Intel Xeon).", "Together these used 17 vCPU-minutes."]}}